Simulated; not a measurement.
{"material": "amorphous SiO₂/largely crystalline HfO₂ with an oxide layer of 75% P and 25% In", "family": "dipole layers between amorphous silica and largely crystalline hafnia", "design": {"dopant": "P", "codopant": "In", "share": 25}, "added_cations_1e14_per_cm2": {"In": 1.81, "P": 5.44}, "method": "Learned potentials made this structure. NEP89 quenched the two films, and PET-MAD relaxed them, and then, with every mass set to 25 u, melted the middle of the stack at 5000 K, held it at 3200 K for 4.5 ps, cooled it to 1400 K in 9 ps and then to 100 K, and relaxed it. r²SCAN at 500 eV (PAW, Γ point, dipole correction) then relaxed it for up to 12 steps, towards 0.12 eV/Å. Atoms tagged 0 stayed where the potentials put them, and those tagged 2 moved as one body. The undoped stacks' and crystalline oxides' values were calculated beforehand in the DFT code, with the same PAW files. A threshold shift is the vacuum step of a blank, which is the same stack with a layer of HfO₂, less this stack's. In trials with P alone, no chain of bonds joined the silica to the hafnia in 3 of 16 cells. The shift of such a cell is that of two separate faces with the oxide between them, and not of a bonded gate stack.", "check_against_measurements": "This method missed its check: for six elements, differences between mean shifts were 0.32 V off, where 0.25 was allowed and predicting no change gives 0.44. That supports a large change's direction, and not its size. The other quantities are unchecked. No measured shift was compared for In. No measured shift was compared for P.", "limits": "There is no silicon channel, gate metal or fixed charge, and the layer was put at the interface by hand. The potentials have no explicit long-range electrostatics. PET-MAD's energies favour large dipoles more than r²SCAN's do, so it probably exaggerates differences between layers. The slab's free faces can set its gap. The melt's height is fixed by an assumed volume for each oxide, which the added thickness mostly repeats.", "note": "This is one small glass. Its step scatters from glass to glass by 0.6 to 1.2 V, depending on the layer, so only the mean of many is a prediction. A state's shares are as the DFT code divides it among the atoms, and another division would give other shares.", "zero_of_the_shifts": "The blank only adds HfO₂ to HfO₂, which should shift nothing, yet its vacuum step lies 0.26 ± 0.05 V from that of the stack with no layer, for an unknown cause. So the zero of these shifts is unsure by about that much, and those from the blank were mostly more negative than the measured ones.", "threshold_shift_of_all_cells_V": {"mean": -0.354, "standard_error": 0.098, "cells": 124, "mean_from_the_stack_with_no_layer": -0.081}, "r2SCAN": {"vacuum_step_hafnia_less_silica_eV": 0.1, "slab_gap_eV": 3.702, "highest_filled_state_shares": {"Si": 0.0, "O": 0.96, "Hf": 0.04, "In": 0.0, "P": 0.0}, "lowest_empty_state_shares": {"Si": 0.04, "O": 0.57, "Hf": 0.08, "In": 0.29, "P": 0.02}, "threshold_shift_V": -2.182, "largest_force_left_eV_per_angstrom": 0.059, "dopants": {"In": {"effective_coordination_number": 3.9, "oxygen_bond_angstrom": 2.055, "share_of_its_oxygens_on_Si": 0.25, "share_of_its_oxygens_on_Hf": 0.5}, "P": {"effective_coordination_number": 3.91, "oxygen_bond_angstrom": 1.535, "share_of_its_oxygens_on_Si": 0.27, "share_of_its_oxygens_on_Hf": 0.5}}, "Si_O_Si_bridges": 43, "oxygens_on_one_Si": 10, "O_O_bonds": 0}, "structure_from_the_learned_potentials": {"cell_angstrom": [10.5, 10.5, 30.0], "elements": "Si Si Si O O Si O Si O O O O O Si O Si O Si O O O Si O O Si O O O O O Si Si Si O Si Si O Si O O O O Si O Si O O O O O Si Si O O O Si Si O O O Si O O Si O O O O O O O O Hf O O O Hf O O O O O O O O O O O Hf Hf O O O O Hf O Hf Hf Hf Hf Hf O O O O Hf O Hf O Hf Hf O O O O Hf O O Hf O Hf Hf Hf O O Hf Hf O Hf Hf O O O O Hf O O O O O O O O O O O O In O O O O P O P P O P O O O In P O O O O P O O", "tags": "10000010011110101010001000001111110011000001101000111111111011110110100012221221221222211111122111212121121212221121112221122111221221211122122111111111111111111111111111", "positions_angstrom": [[2.44, 3.967, 11.871], [4.351, 6.326, 8.822], [2.448, 8.462, 7.973], [2.838, 4.144, 6.133], [7.627, 9.33, 5.275], [5.653, 1.527, 7.722], [5.262, 0.65, 9.003], [7.677, 0.293, 5.969], [6.146, 0.677, 6.403], [0.316, 5.422, 14.79], [3.958, 3.565, 11.319], [3.87, 6.534, 10.37], [6.245, 2.311, 18.519], [7.079, 5.138, 6.075], [6.061, 9.977, 16.211], [1.261, 4.443, 6.383], [1.567, 4.161, 10.545], [0.442, 7.311, 6.323], [4.495, 9.158, 10.598], [1.574, 8.473, 6.589], [0.241, 3.421, 5.581], [9.214, 2.897, 5.898], [7.36, 5.015, 11.547], [8.537, 1.519, 5.239], [8.112, 7.9, 5.905], [5.745, 7.101, 8.663], [7.882, 7.853, 7.526], [10.353, 6.924, 7.774], [9.504, 4.007, 10.043], [8.165, 9.893, 11.705], [0.075, 7.618, 9.26], [9.357, 10.223, 10.628], [7.378, 6.618, 11.475], [0.218, 6.245, 10.084], [7.291, 6.694, 8.515], [4.309, 4.074, 6.811], [9.944, 9.088, 13.477], [8.365, 8.939, 13.012], [3.362, 9.729, 8.321], [4.557, 2.524, 7.124], [8.149, 4.062, 5.514], [8.451, 0.153, 7.387], [8.473, 1.536, 8.256], [9.648, 8.827, 9.854], [4.026, 10.368, 9.639], [7.405, 5.312, 7.667], [1.494, 8.386, 9.266], [3.285, 7.091, 7.887], [7.002, 2.208, 8.325], [9.685, 7.836, 5.471], [4.472, 7.724, 11.296], [8.68, 4.009, 11.466], [7.95, 6.841, 9.964], [2.26, 5.138, 12.971], [8.073, 2.582, 11.832], [9.502, 4.635, 14.249], [3.619, 1.951, 11.672], [9.074, 0.981, 9.678], [2.912, 5.377, 15.561], [4.376, 4.826, 8.246], [1.862, 5.748, 14.429], [5.936, 7.27, 11.734], [2.237, 2.429, 12.468], [0.426, 4.699, 9.559], [0.984, 4.418, 8.002], [3.147, 0.939, 10.47], [1.909, 7.444, 14.34], [9.368, 2.627, 7.496], [8.277, 7.385, 12.586], [7.318, 6.586, 5.341], [1.026, 5.926, 5.745], [5.529, 4.662, 5.886], [1.842, 9.297, 20.844], [3.925, 6.214, 22.939], [6.412, 0.968, 24.698], [3.925, 9.714, 22.941], [2.669, 3.053, 17.62], [6.454, 6.215, 22.741], [1.207, 6.21, 22.762], [3.478, 2.97, 19.686], [6.411, 4.466, 24.695], [3.613, 0.961, 24.759], [5.653, 0.79, 21.055], [8.852, 7.962, 24.761], [1.167, 4.461, 24.718], [6.412, 7.971, 24.691], [9.182, 2.708, 22.947], [9.1, 3.154, 20.101], [6.395, 9.482, 20.448], [4.109, 9.826, 16.82], [5.125, 9.884, 18.844], [9.717, 6.105, 19.09], [3.603, 7.877, 12.667], [6.454, 9.722, 22.737], [2.464, 6.212, 24.342], [8.256, 9.987, 19.715], [10.146, 1.971, 16.023], [10.25, 4.215, 18.995], [10.299, 0.959, 23.241], [2.94, 5.61, 20.254], [7.705, 9.713, 24.326], [4.588, 6.334, 19.073], [1.209, 9.713, 22.761], [3.653, 1.214, 17.571], [1.512, 2.624, 16.129], [2.464, 2.71, 24.341], [9.601, 3.308, 17.356], [10.296, 4.459, 23.244], [7.455, 7.598, 19.919], [7.705, 6.212, 24.328], [2.464, 9.712, 24.342], [9.181, 9.71, 22.945], [10.469, 8.317, 21.017], [2.948, 0.61, 20.667], [6.456, 2.711, 22.739], [1.801, 2.349, 20.761], [2.446, 5.117, 18.249], [1.134, 2.563, 18.866], [7.704, 2.709, 24.328], [3.612, 7.962, 24.758], [5.043, 4.464, 23.222], [4.033, 6.064, 17.117], [6.052, 6.161, 20.402], [1.209, 2.706, 22.759], [3.927, 2.713, 22.943], [9.36, 7.976, 19.435], [4.574, 1.287, 19.487], [1.454, 9.66, 18.956], [5.042, 7.966, 23.22], [5.044, 0.964, 23.221], [3.741, 7.964, 17.088], [1.168, 7.963, 24.719], [8.851, 4.459, 24.759], [5.885, 5.965, 15.976], [10.298, 7.962, 23.244], [1.293, 4.42, 20.664], [0.275, 0.939, 21.062], [2.567, 7.51, 20.598], [1.168, 0.963, 24.719], [8.854, 0.958, 24.76], [4.692, 4.835, 21.127], [9.182, 6.211, 22.949], [3.611, 4.463, 24.757], [5.266, 7.943, 21.133], [9.612, 4.699, 12.626], [9.325, 3.108, 14.624], [8.148, 5.395, 14.938], [6.436, 2.478, 12.993], [4.881, 1.335, 12.399], [1.839, 9.568, 13.008], [10.188, 8.614, 17.633], [7.393, 9.4, 14.209], [6.181, 3.711, 17.953], [7.021, 3.815, 16.583], [7.142, 0.079, 15.292], [0.414, 10.265, 13.137], [6.527, 1.273, 14.617], [2.799, 8.569, 13.787], [0.125, 0.146, 11.651], [4.728, 3.976, 17.447], [10.358, 0.583, 17.706], [9.307, 1.22, 19.565], [0.707, 9.771, 17.619], [6.087, 4.143, 14.23], [3.662, 9.341, 14.717], [0.365, 0.821, 14.154], [8.468, 0.431, 15.921], [6.742, 4.858, 15.387], [6.718, 4.767, 18.898], [1.739, 9.846, 16.525]]}, "structure_after_r2SCAN": {"cell_angstrom": [10.5, 10.5, 30.0], "elements": "Si Si Si O O Si O Si O O O O O Si O Si O Si O O O Si O O Si O O O O O Si Si Si O Si Si O Si O O O O Si O Si O O O O O Si Si O O O Si Si O O O Si O O Si O O O O O O O O Hf O O O Hf O O O O O O O O O O O Hf Hf O O O O Hf O Hf Hf Hf Hf Hf O O O O Hf O Hf O Hf Hf O O O O Hf O O Hf O Hf Hf Hf O O Hf Hf O Hf Hf O O O O Hf O O O O O O O O O O O O In O O O O P O P P O P O O O In P O O O O P O O", "tags": "10000010011110101010001000001111110011000001101000111111111011110110100012221221221222211111122111212121121212221121112221122111221221211122122111111111111111111111111111", "positions_angstrom": [[2.552, 3.853, 11.796], [4.351, 6.326, 8.822], [2.448, 8.462, 7.973], [2.838, 4.144, 6.133], [7.627, 9.33, 5.275], [5.653, 1.527, 7.722], [5.294, 0.607, 8.987], [7.677, 0.293, 5.969], [6.146, 0.677, 6.403], [0.542, 5.119, 14.756], [4.041, 3.423, 11.202], [3.91, 6.465, 10.373], [6.581, 1.563, 18.308], [7.079, 5.138, 6.075], [6.442, 9.433, 16.2], [1.261, 4.443, 6.383], [1.642, 4.074, 10.499], [0.442, 7.311, 6.323], [4.573, 9.054, 10.574], [1.574, 8.473, 6.589], [0.241, 3.421, 5.581], [9.214, 2.897, 5.898], [7.476, 4.829, 11.507], [8.537, 1.519, 5.239], [8.112, 7.9, 5.905], [5.745, 7.101, 8.663], [7.882, 7.853, 7.526], [10.353, 6.924, 7.774], [9.578, 3.888, 10.033], [8.348, 9.787, 11.741], [0.104, 7.554, 9.266], [9.465, 10.161, 10.596], [7.499, 6.422, 11.417], [0.261, 6.179, 10.084], [7.291, 6.694, 8.515], [4.309, 4.074, 6.811], [10.211, 8.784, 13.296], [8.614, 8.679, 12.916], [3.362, 9.729, 8.321], [4.557, 2.524, 7.124], [8.149, 4.062, 5.514], [8.451, 0.153, 7.387], [8.473, 1.536, 8.256], [9.654, 8.763, 9.795], [4.085, 10.289, 9.644], [7.405, 5.312, 7.667], [1.515, 8.339, 9.276], [3.285, 7.091, 7.887], [7.002, 2.208, 8.325], [9.685, 7.836, 5.471], [4.609, 7.615, 11.279], [8.779, 3.812, 11.47], [8.031, 6.711, 9.91], [2.429, 5.034, 12.876], [8.199, 2.36, 11.78], [9.76, 4.266, 14.253], [3.713, 1.84, 11.644], [9.127, 0.921, 9.653], [3.141, 5.028, 15.46], [4.376, 4.826, 8.246], [2.069, 5.499, 14.397], [6.086, 7.138, 11.644], [2.349, 2.342, 12.446], [0.468, 4.63, 9.57], [0.984, 4.418, 8.002], [3.179, 0.821, 10.476], [2.092, 7.198, 14.329], [9.368, 2.627, 7.496], [8.486, 7.152, 12.454], [7.318, 6.586, 5.341], [1.026, 5.926, 5.745], [5.529, 4.662, 5.886], [2.111, 8.482, 20.669], [4.442, 5.323, 22.83], [6.929, 0.077, 24.589], [4.442, 8.823, 22.832], [3.031, 2.296, 17.574], [6.971, 5.324, 22.632], [1.724, 5.319, 22.654], [3.895, 2.172, 19.637], [6.928, 3.574, 24.587], [4.129, 0.069, 24.65], [6.042, -0.05, 20.97], [9.369, 7.071, 24.653], [1.683, 3.57, 24.61], [6.929, 7.08, 24.582], [9.698, 1.816, 22.838], [9.529, 2.484, 20.05], [6.831, 8.646, 20.375], [4.529, 9.153, 16.822], [5.558, 9.117, 18.74], [10.261, 5.46, 18.938], [3.837, 7.648, 12.695], [6.971, 8.83, 22.628], [2.98, 5.32, 24.233], [8.66, 9.256, 19.707], [10.468, 1.506, 15.968], [10.722, 3.562, 18.981], [10.816, 0.068, 23.133], [3.381, 4.828, 20.268], [8.222, 8.821, 24.217], [4.96, 5.544, 19.018], [1.725, 8.821, 22.652], [3.986, 0.463, 17.522], [1.884, 2.015, 16.053], [2.98, 1.819, 24.233], [10.01, 2.825, 17.299], [10.813, 3.568, 23.135], [7.899, 6.816, 19.771], [8.221, 5.321, 24.22], [2.98, 8.82, 24.234], [9.698, 8.819, 22.836], [10.839, 7.42, 20.971], [3.294, -0.279, 20.38], [6.973, 1.819, 22.63], [2.218, 1.514, 20.648], [2.78, 4.345, 18.23], [1.5, 1.791, 18.79], [8.221, 1.817, 24.219], [4.129, 7.07, 24.649], [5.56, 3.573, 23.114], [4.281, 5.407, 17.105], [6.513, 5.342, 20.286], [1.726, 1.814, 22.651], [4.444, 1.822, 22.834], [9.792, 7.302, 19.274], [4.998, 0.498, 19.414], [1.188, 8.693, 18.89], [5.559, 7.074, 23.111], [5.561, 0.073, 23.113], [4.035, 7.314, 17.052], [1.685, 7.072, 24.61], [9.367, 3.567, 24.651], [6.16, 5.389, 16.054], [10.814, 7.071, 23.135], [1.727, 3.596, 20.633], [0.697, 0.089, 20.957], [2.966, 6.751, 20.454], [1.685, 0.072, 24.61], [9.371, 0.067, 24.652], [5.185, 3.998, 21.014], [9.699, 5.32, 22.841], [4.128, 3.572, 24.648], [5.726, 7.081, 21.028], [9.74, 4.428, 12.631], [9.688, 2.726, 14.582], [8.401, 4.955, 14.979], [6.642, 2.043, 13.006], [4.969, 1.168, 12.32], [2.091, 9.308, 12.932], [10.128, 8.002, 17.265], [7.673, 8.978, 14.166], [6.496, 2.981, 17.79], [7.313, 3.161, 16.411], [7.382, -0.357, 15.226], [0.657, 9.984, 13.008], [6.579, 0.72, 14.533], [2.996, 8.309, 13.795], [0.34, -0.059, 11.544], [5.035, 3.263, 17.312], [10.531, -0.024, 17.59], [9.654, 0.525, 19.57], [0.72, 9.071, 17.438], [6.355, 3.753, 14.152], [3.872, 9.043, 14.742], [0.602, 0.504, 14.05], [8.694, 0.143, 15.748], [7.02, 4.349, 15.37], [7.084, 3.998, 18.739], [1.882, 9.157, 16.51]]}, "run_times": ["melt and quench of 2 cells with the learned potential PET-MAD, 64 runs (170 atoms): 2,141 to 4,055 s each on 4 vCPUs (AMD EPYC, Intel Xeon).", "r²SCAN relaxation, 128 runs (170 atoms): 120 to 1,456 s each on 16 vCPUs (AMD EPYC, Intel Xeon).", "HSE06 single point, 4 runs (170 atoms): 403 to 1,291 s each on 16 vCPUs (AMD EPYC, Intel Xeon)."]}